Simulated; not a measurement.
{"material": "amorphous SiO₂/largely crystalline HfO₂ with an oxide layer of 50% Ba and 50% Tl, at 10.9×10¹⁴ cations/cm²", "family": "thinner and thicker dipole layers between amorphous silica and largely crystalline hafnia", "design": {"dopant": "Tl", "codopant": "Ba", "share": 50, "cations": 12}, "added_cations_1e14_per_cm2": {"Ba": 5.44, "Tl": 5.44}, "method": "Learned potentials made this structure. NEP89 quenched the two films, and PET-MAD relaxed them, and then, with every mass set to 25 u, melted the middle of the stack at 5000 K, held it at 3200 K for 4.5 ps, cooled it to 1400 K in 9 ps and then to 100 K, and relaxed it. r²SCAN at 500 eV (PAW, Γ point, dipole correction) then relaxed it for up to 12 steps, towards 0.12 eV/Å. Atoms tagged 0 stayed where the potentials put them, and those tagged 2 moved as one body. The undoped stacks' and crystalline oxides' values were calculated beforehand in the DFT code, with the same PAW files. A threshold shift is the vacuum step of a blank, which is the same stack with a layer of HfO₂, less this stack's. The blank's layer has as many cations as this one. What HSE06 adds to the blank is taken from a blank with eight. No cell was tested for whether bonds still join the silica to the hafnia.", "check_against_measurements": "At this dose the method failed its check. With La, Al and Y, mean shifts from the blank were 0.37 V off, where predicting no shift gives 0.29, though the three came out in the measured order. From the stack with no layer, which wasn't the check's zero, they were 0.20 V off. The measured values were interpolated or scaled from other doses, and the other elements and quantities are unchecked at this one. No measured shift was compared for Ba. No measured shift was compared for Tl.", "limits": "There is no silicon channel, gate metal or fixed charge, and the layer was put at the interface by hand. The potentials have no explicit long-range electrostatics. PET-MAD's energies favour large dipoles more than r²SCAN's do, so it probably exaggerates differences between layers. The slab's free faces can set its gap. The melt's height is fixed by an assumed volume for each oxide, which the added thickness mostly repeats.", "note": "This is one small glass. Its step scatters from glass to glass by 0.6 to 1.2 V, depending on the layer, so only the mean of many is a prediction. A state's shares are as the DFT code divides it among the atoms, and another division would give other shares.", "zero_of_the_shifts": "The blank only adds HfO₂ to HfO₂, which should shift nothing, yet its vacuum step lies 0.41 ± 0.05 V from that of the stack with no layer, for an unknown cause. So the zero of these shifts is unsure by about that much, and those from the blank were mostly more negative than the measured ones.", "threshold_shift_of_all_cells_V": {"mean": -1.543, "standard_error": 0.081, "cells": 124, "mean_from_the_stack_with_no_layer": -1.138}, "r2SCAN": {"vacuum_step_hafnia_less_silica_eV": -0.799, "slab_gap_eV": 2.353, "highest_filled_state_shares": {"Si": 0.01, "O": 0.61, "Hf": 0.01, "Tl": 0.35, "Ba": 0.03}, "lowest_empty_state_shares": {"Si": 0.01, "O": 0.28, "Hf": 0.01, "Tl": 0.63, "Ba": 0.07}, "threshold_shift_V": -0.785, "largest_force_left_eV_per_angstrom": 0.28, "dopants": {"Ba": {"effective_coordination_number": 5.45, "oxygen_bond_angstrom": 2.707, "share_of_its_oxygens_on_Si": 0.42, "share_of_its_oxygens_on_Hf": 0.58}, "Tl": {"effective_coordination_number": 3.51, "oxygen_bond_angstrom": 2.578, "share_of_its_oxygens_on_Si": 0.38, "share_of_its_oxygens_on_Hf": 0.56}}, "Si_O_Si_bridges": 44, "oxygens_on_one_Si": 8, "O_O_bonds": 0}, "structure_from_the_learned_potentials": {"cell_angstrom": [10.5, 10.5, 31.0], "elements": "Si Si O O O O O Si O O Si O O O Si O O O Si O O Si Si O O O O Si O O O O Si O Si O Si O Si O O O O O Si O Si Si Si O O Si Si O O O O O O Si O O O O O Si O Si Si O Si O O O O Hf O Hf Hf Hf O O O O O O Hf Hf Hf O O O Hf Hf Hf O O O O O Hf O O O O Hf Hf O O Hf O Hf O O O Hf Hf O O O Hf Hf O O Hf O Hf Hf O Hf O Hf O O O O O O O O O O O O O Tl Ba O Tl O Ba O Ba Ba Tl O Tl O Tl O Ba Ba Tl O O", "tags": "000111010100000011001001000110110001111011011111100000000101101100010110222122122112112112122112112122221111222212121212121111222122111111112222111111111111111111111", "positions_angstrom": [[7.484, 8.54, 6.321], [7.099, 0.85, 6.309], [1.597, 6.34, 5.978], [7.143, 9.684, 16.602], [5.674, 4.263, 12.306], [8.377, 0.011, 11.582], [4.735, 9.194, 8.987], [5.874, 8.735, 16.19], [6.748, 2.186, 5.443], [0.371, 0.66, 11.077], [2.865, 2.581, 6.446], [6.34, 3.605, 7.554], [8.898, 7.745, 6.367], [1.711, 3.65, 6.009], [1.023, 4.974, 6.62], [5.766, 0.5, 7.209], [3.284, 5.101, 12.878], [8.107, 4.78, 12.004], [5.43, 6.338, 6.084], [4.28, 2.982, 5.806], [7.249, 2.468, 11.011], [6.027, 9.98, 8.459], [9.657, 0.68, 8.139], [9.932, 2.944, 11.558], [5.428, 6.012, 7.7], [2.886, 7.628, 7.935], [1.308, 4.886, 8.222], [4.066, 3.992, 12.088], [1.5, 6.575, 10.419], [9.919, 5.189, 6.428], [6.709, 0.303, 9.639], [10.428, 5.067, 13.046], [6.574, 5.019, 8.336], [10.076, 2.051, 8.934], [5.82, 3.424, 6.012], [1.68, 2.798, 10.267], [7.047, 0.861, 11.096], [3.84, 2.453, 12.65], [1.472, 7.966, 11.282], [6.456, 7.503, 5.655], [3.818, 1.253, 10.338], [9.992, 5.07, 10.219], [7.07, 8.876, 7.869], [1.966, 7.779, 12.774], [6.878, 4.03, 11.276], [6.534, 4.813, 9.911], [9.699, 4.574, 11.739], [4.153, 1.0, 11.952], [9.751, 10.006, 10.816], [3.097, 2.569, 8.045], [2.08, 8.963, 5.849], [1.762, 10.338, 6.68], [2.645, 7.499, 6.331], [8.332, 1.097, 7.329], [2.472, 10.2, 8.123], [7.482, 9.965, 5.509], [10.321, 6.966, 8.379], [2.574, 8.812, 10.368], [4.007, 6.961, 5.641], [0.582, 5.867, 9.322], [3.435, 10.345, 12.753], [2.395, 1.121, 5.925], [9.445, 9.999, 9.225], [3.925, 3.856, 10.422], [0.201, 0.15, 7.009], [9.241, 6.435, 7.258], [7.943, 5.784, 7.949], [0.252, 2.138, 10.411], [3.154, 8.936, 8.857], [10.445, 8.62, 11.248], [3.172, 2.615, 9.673], [5.884, 4.93, 5.357], [5.618, 4.142, 23.627], [5.62, 7.643, 23.62], [8.146, 0.649, 23.821], [7.987, 7.576, 21.011], [8.143, 7.647, 23.818], [4.362, 0.642, 25.204], [2.951, 1.814, 20.245], [9.611, 4.145, 25.216], [2.892, 7.639, 23.811], [4.269, 5.573, 21.566], [7.108, 4.86, 17.001], [0.371, 0.655, 23.623], [7.052, 1.024, 19.883], [8.329, 6.852, 19.096], [4.363, 4.14, 25.21], [8.308, 2.784, 19.892], [4.907, 7.473, 21.589], [5.652, 2.394, 25.584], [6.96, 2.506, 22.017], [0.367, 4.143, 23.633], [9.612, 7.646, 25.205], [6.446, 5.991, 18.464], [10.262, 6.062, 18.108], [3.212, 2.388, 25.639], [3.169, 7.646, 20.562], [9.855, 4.309, 19.737], [0.403, 9.397, 25.567], [6.044, 7.5, 20.025], [1.78, 9.393, 24.1], [0.37, 7.641, 23.622], [2.896, 0.646, 23.814], [3.213, 9.39, 25.625], [0.593, 7.571, 19.442], [0.178, 0.439, 21.52], [5.737, 4.163, 21.509], [4.526, 5.304, 18.886], [8.462, 5.9, 25.638], [9.615, 0.646, 25.208], [5.622, 0.653, 23.625], [1.776, 2.393, 24.113], [9.921, 7.509, 16.751], [5.651, 9.394, 25.572], [1.589, 2.22, 21.996], [7.028, 5.895, 24.109], [0.496, 3.948, 21.372], [8.143, 4.146, 23.83], [9.486, 6.51, 21.594], [3.213, 5.895, 25.636], [0.618, 7.659, 21.393], [7.03, 9.397, 24.108], [2.104, 3.809, 20.132], [9.472, 9.229, 21.089], [5.852, 0.713, 21.412], [1.841, 5.78, 18.109], [4.36, 7.64, 25.199], [1.775, 5.89, 24.112], [8.464, 9.396, 25.636], [2.84, 5.715, 19.882], [0.402, 5.897, 25.584], [7.028, 2.396, 24.115], [1.496, 9.43, 22.035], [6.622, 9.272, 21.935], [4.559, 2.577, 21.229], [9.634, 2.214, 21.309], [6.794, 6.094, 22.016], [1.516, 5.786, 21.793], [5.968, 7.388, 17.138], [10.097, 4.853, 16.529], [8.464, 2.395, 25.643], [5.651, 5.894, 25.576], [0.404, 2.392, 25.587], [2.892, 4.142, 23.827], [8.71, 2.051, 18.132], [3.105, 0.641, 15.173], [8.026, 6.445, 15.202], [1.214, 0.651, 19.838], [3.512, 4.104, 17.036], [3.485, 1.983, 18.369], [4.562, 8.025, 12.612], [6.878, 4.231, 19.839], [5.91, 1.243, 17.588], [2.653, 9.199, 18.43], [8.525, 3.21, 16.087], [4.504, 9.586, 16.523], [0.324, 2.307, 13.937], [4.191, 0.136, 20.493], [10.398, 9.277, 14.995], [0.872, 10.297, 16.734], [1.584, 5.944, 14.6], [9.179, 9.602, 18.222], [0.837, 2.136, 17.501], [5.954, 8.153, 14.666], [5.772, 0.584, 12.046]]}, "structure_after_r2SCAN": {"cell_angstrom": [10.5, 10.5, 31.0], "elements": "Si Si O O O O O Si O O Si O O O Si O O O Si O O Si Si O O O O Si O O O O Si O Si O Si O Si O O O O O Si O Si Si Si O O Si Si O O O O O O Si O O O O O Si O Si Si O Si O O O O Hf O Hf Hf Hf O O O O O O Hf Hf Hf O O O Hf Hf Hf O O O O O Hf O O O O Hf Hf O O Hf O Hf O O O Hf Hf O O O Hf Hf O O Hf O Hf Hf O Hf O Hf O O O O O O O O O O O O O Tl Ba O Tl O Ba O Ba Ba Tl O Tl O Tl O Ba Ba Tl O O", "tags": "000111010100000011001001000110110001111011011111100000000101101100010110222122122112112112122112112122221111222212121212121111222122111111112222111111111111111111111", "positions_angstrom": [[7.484, 8.54, 6.321], [7.099, 0.85, 6.309], [1.597, 6.34, 5.978], [7.489, 8.944, 16.194], [5.756, 4.066, 12.279], [8.41, 0.01, 11.564], [4.735, 9.194, 8.987], [6.215, 8.055, 15.69], [6.748, 2.186, 5.443], [0.413, 0.595, 11.014], [2.865, 2.581, 6.446], [6.34, 3.605, 7.554], [8.898, 7.745, 6.367], [1.711, 3.65, 6.009], [1.023, 4.974, 6.62], [5.766, 0.5, 7.209], [3.419, 5.132, 12.786], [8.173, 4.7, 11.979], [5.43, 6.338, 6.084], [4.28, 2.982, 5.806], [7.384, 2.463, 10.815], [6.027, 9.98, 8.459], [9.657, 0.68, 8.139], [10.034, 2.914, 11.564], [5.428, 6.012, 7.7], [2.886, 7.628, 7.935], [1.308, 4.886, 8.222], [4.133, 3.948, 12.042], [1.501, 6.532, 10.425], [9.919, 5.189, 6.428], [6.708, 0.236, 9.67], [10.514, 5.135, 12.952], [6.574, 5.019, 8.336], [10.076, 2.051, 8.934], [5.82, 3.424, 6.012], [1.741, 2.732, 10.263], [7.107, 0.885, 11.074], [3.783, 2.423, 12.581], [1.439, 7.942, 11.248], [6.456, 7.503, 5.655], [3.938, 1.253, 10.269], [9.981, 5.029, 10.167], [7.07, 8.876, 7.869], [1.894, 7.823, 12.758], [6.946, 3.971, 11.22], [6.552, 4.843, 9.916], [9.777, 4.531, 11.7], [4.223, 0.984, 11.893], [9.754, 9.982, 10.778], [3.097, 2.569, 8.045], [2.08, 8.963, 5.849], [1.762, 10.338, 6.68], [2.645, 7.499, 6.331], [8.332, 1.097, 7.329], [2.472, 10.2, 8.123], [7.482, 9.965, 5.509], [10.321, 6.966, 8.379], [2.534, 8.78, 10.334], [4.007, 6.961, 5.641], [0.577, 5.854, 9.315], [3.561, 10.223, 12.548], [2.395, 1.121, 5.925], [9.421, 9.987, 9.194], [3.973, 3.858, 10.378], [0.201, 0.15, 7.009], [9.241, 6.435, 7.258], [7.943, 5.784, 7.949], [0.301, 2.095, 10.402], [3.154, 8.936, 8.857], [10.4, 8.556, 11.157], [3.23, 2.598, 9.659], [5.884, 4.93, 5.357], [5.975, 3.372, 23.028], [5.978, 6.872, 23.021], [8.503, -0.122, 23.222], [8.336, 6.833, 20.41], [8.5, 6.876, 23.219], [4.719, -0.128, 24.605], [3.331, 1.074, 19.655], [9.968, 3.374, 24.617], [3.249, 6.869, 23.212], [4.627, 4.773, 20.918], [7.51, 4.138, 16.426], [0.728, -0.115, 23.024], [7.414, 0.256, 19.305], [8.663, 6.081, 18.51], [4.72, 3.37, 24.61], [8.631, 2.019, 19.341], [5.263, 6.678, 21.004], [6.009, 1.624, 24.985], [7.346, 1.746, 21.406], [0.724, 3.372, 23.034], [9.969, 6.875, 24.606], [6.781, 5.238, 17.864], [10.55, 5.29, 17.602], [3.569, 1.618, 25.04], [3.504, 6.854, 19.999], [10.192, 3.561, 19.167], [0.76, 8.626, 24.968], [6.375, 6.73, 19.427], [2.137, 8.622, 23.501], [0.727, 6.871, 23.023], [3.253, -0.125, 23.214], [3.57, 8.62, 25.026], [0.899, 6.831, 18.858], [0.544, -0.339, 20.926], [6.1, 3.391, 20.926], [4.846, 4.573, 18.209], [8.819, 5.13, 25.038], [9.972, -0.124, 24.608], [5.98, -0.118, 23.026], [2.133, 1.622, 23.514], [10.258, 6.686, 16.183], [6.008, 8.623, 24.972], [1.961, 1.462, 21.4], [7.385, 5.124, 23.51], [0.856, 3.173, 20.787], [8.5, 3.375, 23.231], [9.822, 5.77, 21.01], [3.57, 5.125, 25.036], [0.97, 6.888, 20.808], [7.387, 8.626, 23.509], [2.439, 3.051, 19.516], [9.823, 8.487, 20.496], [6.204, -0.058, 20.815], [2.171, 5.097, 17.508], [4.718, 6.869, 24.6], [2.132, 5.119, 23.513], [8.822, 8.625, 25.037], [3.198, 4.941, 19.264], [0.759, 5.127, 24.984], [7.385, 1.626, 23.516], [1.859, 8.662, 21.435], [6.969, 8.498, 21.335], [4.922, 1.79, 20.68], [10.012, 1.44, 20.694], [7.14, 5.319, 21.413], [1.863, 5.012, 21.194], [6.294, 6.62, 16.511], [10.538, 4.0, 16.048], [8.821, 1.624, 25.044], [6.008, 5.123, 24.977], [0.761, 1.622, 24.987], [3.249, 3.371, 23.228], [9.03, 1.336, 17.556], [3.224, 0.112, 15.104], [8.261, 5.876, 14.614], [1.605, -0.118, 19.256], [3.836, 3.384, 16.349], [3.892, 1.31, 17.808], [4.564, 7.814, 12.406], [7.194, 3.463, 19.226], [6.277, 0.538, 17.032], [3.058, 8.461, 17.967], [8.8, 2.494, 15.451], [4.83, 8.852, 16.05], [1.124, 2.623, 13.863], [4.56, -0.623, 19.866], [10.504, 9.175, 14.26], [1.377, 9.478, 16.066], [1.748, 5.974, 14.66], [9.685, 8.843, 17.592], [1.036, 1.634, 17.178], [6.326, 7.652, 14.11], [5.865, 0.764, 12.08]]}, "run_times": ["melt and quench of 2 cells with the learned potential PET-MAD, 64 runs (165 atoms): 3,746 to 5,618 s each on 4 vCPUs (AMD EPYC).", "r²SCAN relaxation, 124 runs (165 atoms): 135 to 843 s each on 16 vCPUs (AMD EPYC, Intel Xeon).", "HSE06 single point, 4 runs (165 atoms): 507 to 550 s each on 16 vCPUs (AMD EPYC)."]}